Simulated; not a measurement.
{"formula": "C5H8NO3PS", "space_group": "P2_1/c", "property": "refractive index and optical absorption", "method": {"name": "r²SCAN+rVV10 by independent particles, moved to HSE06's gap, without excitons, local fields, phonons or spin–orbit coupling", "program": "dft", "known_error": "In our tests on three crystals of molecules or rare-gas atoms the refractive index was 6 to 9% too high, partly because their relaxed cells are denser than the measured ones."}, "notes": ["Local fields, which are strong in a molecule or a molecular ion, would lower the index most along its bonds, and can halve the birefringence, though they hardly changed a carbonate's.", "The onsets rest on HSE06's gap, which is too narrow in such crystals, and leave out excitons, which lower a real edge and so take back much of that error, or reverse it. In our two tests, that gap lay 0.3 and 0.4 eV above the measured edge of absorption.", "The remaining notes are on the crystal's structure and ground state.", "In a crystal of molecules, the gap in r²SCAN+rVV10 was typically 35 to 45% narrower than by G₀W₀ in our tests."], "structure": {"cell": {"a": 6.536, "b": 8.948, "c": 13.582, "beta": 107.3}, "sites": [["C", "4e", 0.1431, 0.0669, 0.3308], ["C", "4e", 0.1552, 0.1712, 0.4083], ["C", "4e", 0.1935, 0.582, 0.8565], ["C", "4e", 0.2205, 0.1251, 0.5099], ["C", "4e", 0.2566, 0.6226, 0.9592], ["H", "4e", 0.095, 0.1003, 0.2506], ["H", "4e", 0.1141, 0.2127, 0.8908], ["H", "4e", 0.1865, 0.6659, 0.7981], ["H", "4e", 0.2359, 0.1997, 0.5744], ["H", "4e", 0.2965, 0.7357, 0.9866], ["H", "4e", 0.3209, 0.5547, 0.1103], ["H", "4e", 0.2957, 0.5224, 0.439], ["H", "4e", 0.4578, 0.2329, 0.7666], ["P", "4e", 0.4394, 0.5084, 0.3099], ["O", "4e", 0.2676, 0.5542, 0.3662], ["O", "4e", 0.3552, 0.1449, 0.7555], ["O", "4e", 0.4097, 0.6231, 0.224], ["N", "4e", 0.2693, 0.5191, 0.0323], ["S", "4e", 0.268, 0.5084, 0.5922]], "relaxed_in": "r²SCAN+rVV10", "starting_structure": "a measured one from the Crystallography Open Database"}, "values": {"refractive_index_at_long_wavelengths": 1.75, "electronic_permittivity": 3.06, "refractive_index_at_589_nm": 1.79, "refractive_index_at_589_nm_by_polarisation": {"at 5° from a": 1.65, "along b": 1.82, "nearly perpendicular to the ab plane": 1.88}, "birefringence_at_long_wavelengths": 0.207, "birefringence_at_589_nm": 0.227, "abbe_number": 29, "onset_of_direct_absorption_at_1_per_μm_eV": 3.68, "onset_above_band_gap_eV": 0.09, "onset_of_direct_absorption_at_10_per_μm_eV": 5.51, "direct_absorption_at_589_nm_per_μm": 0, "efficiency_of_an_ideal_solar_cell_0.5_μm_thick_by_direct_absorption_percent": 0.6}, "ground_state": {"method": "r²SCAN+rVV10", "program": "dft", "energy_above_hull_meV_per_atom": 135, "magnetic_order": "none"}, "notes_on_the_results": {"notes": ["Every transition is moved up by 0.94 eV, which makes the least direct gap 3.61 eV, as in HSE06. That is also its band gap, to within 0.02 eV.", "The transition across r²SCAN+rVV10's least direct gap, at Γ, is forbidden or nearly so: its Kane energy 2|p|²/m is under 0.01 eV. The first transition at that point whose mean Kane energy is 1 eV or more lies 1.94 eV higher.", "Some polarisation reaches 1 per μm at 3.66 eV, and at 3.97 eV all of them do, a spread of 0.30 eV. The first polarisation lies along b and the last at 5° from a, 90° apart.", "Up to 11 eV, the mean ε₂, smoothed by 0.1 eV, has 7 peaks, of which the lowest in energy and the most prominent are 0.30 at 4.2 eV, 3.3 at 6.1 eV, 3.1 at 7.8 eV and 3.1 at 8.6 eV."]}, "run_times": {"this_property": ["HSE06 single point with band energies (76 atoms, 18 k-points, bands at 7 k-points): 37 s on 32 vCPUs (Intel Xeon).", "r²SCAN+rVV10 single point with independent-particle optics (76 atoms, 30 k-points, 307 bands, k·p interpolation between the k-points): 44 s on 16 vCPUs (AMD EPYC).", "r²SCAN+rVV10 single point with independent-particle optics (76 atoms, 30 k-points, 1 k-point for the optics, 106 empty bands): 48 s on 16 vCPUs (Intel Xeon).", "Together these used 44 vCPU-minutes."]}}